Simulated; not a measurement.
{"formula": "K2VTe3O12", "space_group": "R-3m", "property": "band gap", "method": {"name": "HSE06, without phonons or spin–orbit coupling, but for the values that name the coupling", "program": "dft", "known_error": "In our tests on seven magnetic oxides of Ti or V, HSE06's gap was 0.9 to 2.2 eV wider than the measured one."}, "notes": ["Whether the gap is direct is judged in the zone of the magnetic cell, which is twice as large as the crystal's primitive cell and folds its bands.", "Excitations within a partly filled d shell can absorb light far below this gap.", "That is with the moments along c, and is only an estimate, since a magnet's band edges may be other states in the two methods.", "The remaining notes are on the crystal's structure and ground state.", "r²SCAN can choose the wrong magnetic order, or give one to a crystal that really has none."], "structure": {"cell": {"a": 7.168, "c": 17.091}, "sites": [["K", "6c", 0, 0, 0.3661], ["V", "3a", 0, 0, 0], ["Te", "9d", 0.5, 0, 0.5], ["O", "18h", 0.1292, 0.8708, 0.9397], ["O", "18h", 0.1316, 0.8684, 0.1938]], "relaxed_in": "r²SCAN", "starting_structure": "a calculated one from the Alexandria database"}, "values": {"band_gap_eV": 2.64, "gap_type": "indirect", "least_direct_gap_eV": 2.67, "band_gap_with_spin_orbit_eV": 2.64, "sizes_of_the_largest_moments_within_atomic_spheres_μB": {"V": 0.78}}, "ground_state": {"method": "r²SCAN", "program": "dft", "energy_above_hull_meV_per_atom": 2, "band_gap_eV": 0.66, "band_gap_with_spin_orbit_eV": 0.66, "magnetic_order": "antiferromagnetic"}, "notes_on_the_results": {"notes": ["Spin–orbit coupling doesn't change the gap in r²SCAN on this structure, and so is taken not to change HSE06's.", "The remaining notes are on the crystal's structure and ground state.", "The spins lie 7.0 Å or more apart and hardly couple, so they would be paramagnetic at all but the lowest temperatures."]}, "run_times": {"this_property": ["HSE06 single point with band energies (36 atoms, 16 k-points, bands at 3 k-points, spin-polarised): 45 s on 16 vCPUs (AMD EPYC)."]}}